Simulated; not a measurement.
{"formula": "PdCu4", "space_group": "P4_2/m", "property": "vacancy", "of": {"defect": "Cu vacancy", "site": ["Cu", "2f", 0.5, 0.5, 0.25], "charge": 0}, "method": {"name": "r²SCAN supercell, relaxed in a fixed cell", "program": "dft", "known_error": "In 25 pure metals the vacancy's energy was 0.3 eV from the measured one on average and up to 1.1 eV off; no alloy or metallic compound was checked, and of magnetic compounds only two oxides, whose O vacancies were 0.3 and 0.9 eV too high."}, "notes": ["It is in a supercell of 80 atoms that repeats every 10.9 Å.", "An element's sites are numbered in the order in which the structure lists them."], "caution": "Some of these results are doubtful; see the notes after them.", "values": {"formation_energy_with_its_atom_put_in_its_element_eV": 1.06, "the_same_with_no_atom_moved_eV": 1.16, "element_as": "fcc Cu (space group Fm-3m)", "change_of_net_moment_muB": 0.0}, "structure": {"cell": {"a": 5.828, "c": 7.194}, "sites": [["Pd", "4j", 0.2084, 0.3975, 0], ["Cu", "2a", 0, 0, 0], ["Cu", "2f", 0.5, 0.5, 0.25], ["Cu", "4j", 0.3953, 0.809, 0], ["Cu", "8k", 0.0966, 0.7029, 0.2507]], "relaxed_in": "r²SCAN", "starting_structure": "a calculated one from the Materials Project"}, "ground_state": {"method": "r²SCAN", "program": "dft", "energy_above_hull_meV_per_atom": 14, "magnetic_order": "none"}, "notes_on_the_results": {"notes": ["Of the sites that DFT relaxed, the cheapest is Cu2.", "Relaxing moves the nearest atoms: 4 Pd by 0.11 Å inwards; 8 Cu by 0.02 Å outwards on average.", "A learned potential (PET-OMat) gave DFT its first guesses, and found no other low minimum by pushing the atoms around this vacancy. Also relaxed: Cu4, 0.12 eV higher (its largest move is Pd's 0.09 Å); Cu3, 0.18 eV higher (its largest move is Pd's 0.06 Å); Cu1, 0.24 eV higher (its largest move is Pd's 0.05 Å). Part of that comparison is only on the relaxation's coarser k-points.", "The crystal lies above a mixture that has elemental Cu, so Cu's chemical potential in it may be above the element's, which would raise the energy by as much."]}, "run_times": {"this_property": ["The learned potential PET-OMat, relaxations of a supercell with a vacancy (79 atoms, 4 defect positions): 57 s on 16 vCPUs (AMD EPYC).", "r²SCAN relaxation in a fixed cell, 5 runs (16 k-points, 4 steps): from 59 s to 2.9 min (both of those: 79 atoms) on 16 vCPUs (Intel Xeon), summing to 8.6 min.", "r²SCAN single point, 14 runs (79 atoms): from 45 s (16 k-points) to 18 min (144 k-points) on 16 vCPUs (Intel Xeon), summing to 53 min.", "r²SCAN single point, 2 runs (20 atoms): 17 s (64 k-points) and 44 s (576 k-points) on 4 vCPUs.", "Together these used 17 vCPU-hours.", "Its runs, timed or not, include those on the perfect crystal, but not any shared ones behind its element's energy."]}}